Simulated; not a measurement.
{"formula": "LaPt3Ga6", "space_group": "P2_1/m", "property": "Bader charges", "method": {"name": "r²SCAN, with Bader's analysis of the density", "program": "our DFT code", "known_error": "In our tests on over 100 crystals, our DFT code's and VASP's mean charges of an element differed by 0.01 e in the median, and by about 0.3 e at most, in perchlorates, where our DFT code's match a calculation with all the electrons."}, "notes": ["Sites are numbered by element in the order of the structure's list, and are given only where an element's atoms differ by 0.05 e or more.", "A Bader charge is not an oxidation state: in a salt it's usually smaller, and in an alloy it also counts how the atoms share the space.", "Our own script averages the atoms' charges, and gives any maximum of the density on a bond between two like atoms of a non-metal or metalloid to those atoms.", "Electrons between the atoms, as in an electride, count as an atom's unless the density has a maximum there.", "The values leave out spin–orbit coupling."], "structure": {"cell": {"a": 8.945, "b": 4.326, "c": 9.41, "beta": 92.53}, "sites": [["La", "2e", 0.0542, 0.25, 0.2977], ["Pt", "2e", 0.1784, 0.25, 0.9012], ["Pt", "2e", 0.4033, 0.25, 0.16], ["Pt", "2e", 0.7174, 0.25, 0.483], ["Ga", "2e", 0.1868, 0.25, 0.6236], ["Ga", "2e", 0.4285, 0.25, 0.4324], ["Ga", "2e", 0.463, 0.25, 0.9031], ["Ga", "2e", 0.6922, 0.25, 0.2097], ["Ga", "2e", 0.7034, 0.25, 0.7496], ["Ga", "2e", 0.8969, 0.25, 0.9643]], "relaxed_in": "r²SCAN", "starting_structure": "a calculated one from the Alexandria database"}, "values": {"mean_charges_e": {"La": 1.54, "Pt": -1.34, "Ga": 0.41}, "charges_of_unlike_sites_e": {"Pt1": -1.32, "Pt2": -1.26, "Pt3": -1.44, "Ga1": 0.15, "Ga2": 0.62, "Ga3": 0.63, "Ga4": 0.57, "Ga5": 0.22, "Ga6": 0.29}, "mean_basin_volumes_Å3": {"La": 22.1, "Pt": 23.5, "Ga": 14.9}}, "ground_state": {"method": "r²SCAN", "program": "our DFT code", "energy_above_hull_meV_per_atom": 42, "magnetic_order": "none"}, "run_times": {"this_property": ["Our DFT code, r²SCAN single point with Bader charges (20 atoms, 252 k-points): 1.7 min on 16 vCPUs (Intel Xeon)."]}}